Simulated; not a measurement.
{"formula": "Li4FeIrO6", "space_group": "C2", "property": "band gap", "method": {"name": "HSE06, without phonons or spin–orbit coupling", "program": "The DFT code (and the DFT code for the ground state's spin–orbit coupling)", "known_error": "In our tests on 44 magnetic insulators of 3d metals, HSE06 missed the measured gap, mostly an edge of absorption, by 0.7 eV on average, and was usually too wide."}, "notes": ["Whether the gap is direct is judged in the zone of the magnetic cell, which is twice as large as the crystal's primitive cell and folds its bands.", "Spin–orbit coupling, which is left out, may change this gap.", "An atomic sphere holds only a third to three quarters of a 4d or 5d ion's spin.", "The remaining notes are on the crystal's structure and ground state.", "The magnetic orders were compared without spin–orbit coupling, which is strong on Ir, and can change which is lowest.", "r²SCAN+U can choose the wrong magnetic order, or give one to a crystal that really has none."], "caution": "Some of these results are doubtful; see the notes after them.", "values": {"band_gap_eV": 1.49, "gap_type": "indirect", "least_direct_gap_eV": 1.54, "band_gap_with_spin_orbit_eV": null, "sizes_of_the_largest_moments_within_atomic_spheres_μB": {"Fe": 4.0, "Ir": 0.9}}, "structure": {"cell": {"a": 5.089, "b": 8.855, "c": 5.065, "beta": 109.37}, "sites": [["Li", "2a", 0, 0, 0], ["Li", "2a", 0, 0.3185, 0], ["Li", "2a", 0, 0.6658, 0], ["Li", "2b", 0, 0.1655, 0.5], ["Fe", "2b", 0, 0.8253, 0.5], ["Ir", "2b", 0, 0.4963, 0.5], ["O", "4c", 0.2304, 0.6606, 0.7384], ["O", "4c", 0.2405, 0.4895, 0.2737], ["O", "4c", 0.2487, 0.3373, 0.7336]], "relaxed_in": "r²SCAN+U (U = 2.5 eV on Fe)", "starting_structure": "a calculated one from the Open Quantum Materials Database"}, "ground_state": {"method": "r²SCAN+U", "program": "The DFT code, and the DFT code for spin–orbit coupling, in r²SCAN's locally collinear form", "energy_above_hull_meV_per_atom": 18, "band_gap_eV": 0.26, "band_gap_with_spin_orbit_eV": 0.34, "magnetic_order": "antiferromagnetic"}, "notes_on_the_results": {"notes": ["HSE06 can hold up moments and open a false gap in a compound of a 4d or 5d metal that is really a metal, as many ruthenates and molybdates are.", "HSE06 with spin–orbit coupling isn't set up here for magnets. The change that the coupling makes in r²SCAN+U would leave a gap of 1.55 eV, but what it does to this partly filled shell there needn't hold in HSE06.", "The remaining notes are on the crystal's structure and ground state.", "That build's U acts on slightly different orbitals, and its runs started from the ground state's moments, but not from its filling of the orbitals. The two runs' gaps are 0.34 eV with the coupling and 0.28 eV without it. The gap with the coupling is given as it stands, so its difference from the ground state's own gap includes the change of PAW data. With the coupling, single spins ended up to 54° from their starting order and axis, so its changes include that.", "With spin–orbit coupling, Ir's spin density can point many ways within each atom, and r²SCAN has no unique form for that. The run with it takes the locally collinear form, which follows the spin's direction at each point. The gap and Ir's spin can depend strongly on that choice, and on the code. The projected form, which is the DFT code's default and takes only the spin along one axis, tends to give narrower gaps, and the multicollinear form wider ones. None is known to be the most accurate."]}, "run_times": {"this_property": ["HSE06 single point with band energies, 2 runs (24 atoms, 32 k-points, spin-polarised): 70 s (bands at 9 k-points) and 1.7 min (bands at 6 k-points) on 16 vCPUs (Intel Xeon)."]}}